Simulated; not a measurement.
{"subject": "Diffusion of one Co adatom on Pt(100)", "series": ["Adatoms on Pt(100), in which the adatom changes", "Co adatoms on metals' fcc (100) faces, in which the substrate's metal changes"], "substrate": "The cell has Pt₈₀ and one adatom, in 11.10 × 11.10 Å at 90°, and is 23.4 Å high. It was cut from the fcc crystal (a = 3.926 Å in r²SCAN+rVV10), with close-packed rows along x, and its lowest 32 atoms are held. The clean slab was relaxed in each semilocal method, also from one random shake, which found nothing lower by over 0.02 eV. No other reconstruction was tried, whatever the real face does.", "method": {"r²SCAN+rVV10": "Plane-wave PAW in the DFT code, with a cutoff of 570 eV (the middle of a smooth one), 3 × 3 k-points centred on Γ, Gaussian smearing of 0.15 eV extrapolated to zero, and a dipole correction. Spin is collinear, with a free moment. Each site and saddle is converged to 0.03 eV/Å on DFT's own forces, and each saddle's DFT curvature along its path is negative or nearly zero, unless a doubt says otherwise. Forces had an SCF tolerance of 1e-6 eV an atom, which is looser than the default. Each energy had the default, and the program's search for lower electronic states.", "PBEsol": "Converged in the same way at its own lattice constant (-0.2%), with a cutoff of 420 eV. Its points began at r²SCAN+rVV10's, and it had no search of its own for other sites or paths.", "RPBE": "Converged in the same way at its own lattice constant (+1.7%), with a cutoff of 420 eV. r²SCAN+rVV10's points didn't give its barriers, so it had a search of its own, from those paths.", "search": "The learned potential PET-OMat-S v1.0.0, corrected to this case's 60 r²SCAN+rVV10 points, proposed the structures. From 5 unlike places it found 1 site and traced 1 path between sites, and 2 exchanges with one surface atom, of which DFT followed the lowest if it came within about 0.6 eV of the hops. Every energy here is DFT's, but which sites a saddle joins, and the stability of each point in other directions, rest on that corrected potential.", "left_out": "The energies have no zero-point or thermal part, and no spin–orbit coupling. The cell is neutral, and the surface has no defects but those named."}, "known_errors": ["Against 87 measured barriers on flat faces, mostly of metals, r²SCAN+rVV10's median error is 26% (0.08 eV), more often too high than too low, which misses our mark of 20%. Between cases that share an adatom or a substrate and differ by over 0.1 eV, it has the right order in 169 of 186 pairs, with a mean error of 47% of the mean difference. The measurements have errors too, and those of different laboratories sometimes differ severalfold. On the 67 that all three have, the median errors are 25% in r²SCAN+rVV10, 26% in PBEsol and 19% in RPBE.", "Against 26 measured adsorption energies of metal atoms, nearly all on metals, r²SCAN+rVV10's median error is 26% (0.53 eV; always guessing the measured median gives 15%), and it binds too strongly in 21. That misses our mark of 10%.", "A harder search from other starts, begun on another potential, was made for 24 random cases of this sort. It changed none of 31 barriers by over 0.03 eV, and 2 more had a value in only one of the searches. Rearranged structures are only met by chance, and it met one over 0.1 eV below the usual search's lowest in 1 of those cases. In one its lowest site was 1.6 eV (20%) higher.", "In 15 random cases on flat metals, two more layers with a finer k-mesh and more vacuum changed barriers by a mean of 0.01 eV (2% of their mean size) and at most 0.03 eV, and adsorption energies by a mean of 0.04 eV (1% or less of their mean size) and at most 0.14 eV. In 1 case the larger cell gave no barrier. In one more the two cells' lowest sites were unlike structures, 2.8 eV apart.", "In 11 random cases on flat metals, a wider cell changed barriers by a mean of 0.01 eV (3% of their mean size) and at most 0.07 eV, and adsorption energies by a mean of 0.04 eV (1% of their mean size) and at most 0.11 eV. In one more the two cells' lowest sites were unlike structures, 1.1 eV apart."], "meanings": "An adsorption energy is from the clean slab and the free atom, and is negative where the atom binds. A barrier for hopping is the highest saddle on the lowest route that was found from the adatom's lowest site to a copy of it, less that site's energy. A structure counts as rearranged, and not as a site, if an atom of the slab has left its place, or if the adatom lies over 2 Å below where it would touch the slab from above (by covalent radii). In an exchange the adatom takes a surface atom's place, and that atom becomes the adatom. Its barrier also counts from the lowest site.", "energies_eV": {"barrier for hopping, in the easiest direction": {"r²SCAN+rVV10": 1.049, "PBEsol": 1.169, "RPBE": 0.983}, "barrier for exchange with a surface atom": {"r²SCAN+rVV10": 0.69, "PBEsol": 0.622, "RPBE": 0.501}, "adsorption energy": {"r²SCAN+rVV10": -5.105, "PBEsol": -5.435, "RPBE": -4.197}}, "agreement_between_methods": ["The barrier for hopping spans 0.186 eV among these 3 methods, or 17% of their mean size.", "The adsorption energy spans 1.238 eV among these 3 methods, or 25% of their mean size.", "Of the easiest hop and exchange, exchange is lower in r²SCAN+rVV10, PBEsol and RPBE.", "They agree on the sign of each energy that more than one of them gives."], "rates_per_second": {"about": "At 25, 100, 250 and 400 °C, for crossing one copy of that saddle from the site that its barrier counts from, by transition-state theory with no tunnelling or recrossing. Every method takes r²SCAN+rVV10's prefactors, which treat the adatom alone, on a held slab, as a quantum harmonic oscillator. The prefactors haven't been checked against measurements, and an error of 0.1 eV in a barrier changes a rate 49-fold at 25 °C and 5.6-fold at 400 °C.", "hopping, in the easiest direction": {"prefactor": "4.8e12, 4.8e12, 4.8e12, 4.8e12 (from vibrations of 5.4, 5.4 and 5.6 THz at the site, and 5.2 and 6.6 THz across the saddle)", "r²SCAN+rVV10": "9.0e-6, 3.3e-2, 3.7e2, 6.7e4", "PBEsol": "8.4e-8, 7.8e-4, 2.6e1, 8.4e3", "RPBE": "1.2e-4, 2.5e-1, 1.6e3, 2.1e5", "fastest_over_slowest": "1.4e3, 3.3e2, 62, 25"}, "exchange with a surface atom": {"prefactor": "4.8e12, 4.8e12, 4.8e12, 4.8e12 (assumed to be that for hopping in the easiest direction, so these rates may be tenfold off or more)", "r²SCAN+rVV10": "1.1e1, 2.3e3, 1.1e6, 3.3e7", "PBEsol": "1.5e2, 1.9e4, 4.9e6, 1.1e8", "RPBE": "1.6e4, 8.2e5, 7.1e7, 8.5e8", "fastest_over_slowest": "1.6e3, 3.6e2, 66, 26"}}, "routes_in_r²SCAN+rVV10": {"barrier for hopping, in the easiest direction": "Routes of this height span the whole plane. On the corrected potential one of them has 1 move, of 2.8 Å, and advances by (0.0, 2.8) Å.", "barrier for exchange with a surface atom": "On the corrected potential the Pt atom that is pushed out ends 3.8 Å from where the adatom was."}, "sites_and_saddles_in_r²SCAN+rVV10": {"lowest site": {"place": "a fourfold hollow", "nearest_neighbours_A": "4 Pt at 2.45", "height_over_the_clean_slab's_outermost_atom_A": 1.43, "most_displaced_atom_of_the_slab": "Pt, by 0.12 Å", "adatom's_Bader_charge_e": 0.66, "adatom's_Hirshfeld_moment_muB": 2.52, "cell's_moment_muB": 5.43, "change_in_the_work_function_eV": -0.32, "atoms_around_the_adatom_A": "Co 0.00 0.00 0.00; Pt -1.45 1.45 -1.35; Pt -1.45 -1.45 -1.35; Pt 1.45 -1.45 -1.35; Pt 1.45 1.45 -1.35; Pt 0.00 0.00 -3.29"}, "saddle of the hop": {"energy_over_the_lowest_site_eV": 1.049, "place": "a bridge", "nearest_neighbours_A": "2 Pt at 2.35", "height_over_the_clean_slab's_outermost_atom_A": 1.84, "most_displaced_atom_of_the_slab": "Pt, by 0.15 Å", "adatom's_Bader_charge_e": 0.6, "adatom's_Hirshfeld_moment_muB": 2.42, "cell's_moment_muB": 3.22, "change_in_the_work_function_eV": -0.57, "adatom's_rough_share_of_the_motion_along_the_path": 0.94, "atoms_around_the_adatom_A": "Co 0.00 0.00 0.00; Pt -1.53 0.00 -1.79; Pt 1.53 0.00 -1.79; Pt -1.39 2.77 -1.80; Pt 1.39 -2.77 -1.80; Pt 1.39 2.77 -1.80; Pt -1.39 -2.77 -1.80; Pt 0.00 -1.37 -3.71; Pt 0.00 1.37 -3.71"}, "saddle of the exchange": {"energy_over_the_lowest_site_eV": 0.69, "nearest_neighbours_A": "1 Pt at 2.34, 2 Pt at 2.39, 1 Pt at 2.67, 1 Pt at 2.75", "height_over_the_clean_slab's_outermost_atom_A": 0.79, "most_displaced_atom_of_the_slab": "Pt, by 1.56 Å, with its neighbours 1 Co at 2.34, 2 Pt at 2.52 Å", "adatom's_Bader_charge_e": 0.68, "adatom's_Hirshfeld_moment_muB": 2.37, "cell's_moment_muB": 3.87, "change_in_the_work_function_eV": -0.08, "adatom's_rough_share_of_the_motion_along_the_path": 0.47, "atoms_around_the_adatom_A": "Co 0.00 0.00 0.00; Pt -1.64 -1.64 0.29; Pt 2.06 -0.96 -0.74; Pt -0.96 2.06 -0.74; Pt 0.48 0.48 -2.59; Pt 1.87 1.87 -0.72; Pt 0.52 -2.21 -2.60; Pt -2.21 0.52 -2.60; Pt -3.76 -0.77 -0.75; Pt -0.77 -3.76 -0.75; Pt -2.18 -2.18 -2.60"}, "end of the exchange": {"nearest_neighbours_A": "1 Pt at 2.46, 1 Pt at 2.61, 2 Pt at 2.66, 3 Pt at 2.74", "height_over_the_clean_slab's_outermost_atom_A": 0.01, "most_displaced_atom_of_the_slab": "Pt, by 2.38 Å, with its neighbours 1 Co at 2.46, 2 Pt at 2.58, 1 Pt at 2.64 Å", "place": "in the place of the atom that it pushed out", "adatom's_Bader_charge_e": 0.74, "adatom's_Hirshfeld_moment_muB": 2.38, "cell's_moment_muB": 4.89, "change_in_the_work_function_eV": -0.23, "atoms_around_the_adatom_A": "Co 0.00 0.00 0.00; Pt -1.36 -1.36 1.53; Pt 1.29 1.29 -1.87; Pt 1.27 -1.44 -1.84; Pt -1.44 1.27 -1.84; Pt 2.74 -0.07 0.00; Pt -0.07 2.74 0.00; Pt -1.44 -1.44 -1.84; Pt -0.01 -2.98 0.05; Pt -2.98 -0.01 0.05; Pt 2.71 2.71 -0.01; Pt -0.08 -0.08 -3.86; Pt 2.73 -2.86 0.00; Pt -2.86 2.73 0.00; Pt -2.90 -2.90 0.03"}}, "in_the_other_searches": {"RPBE": {"lowest site": {"place": "a fourfold hollow", "nearest_neighbours_A": "4 Pt at 2.48", "size_of_the_adatom's_moment_muB": 2.33}, "saddle of the easiest hop": {"place": "a bridge", "nearest_neighbours_A": "2 Pt at 2.37", "size_of_the_adatom's_moment_muB": 2.31}}}, "clean_surface": {"work_function_eV": {"r²SCAN+rVV10": 5.83, "PBEsol": 5.8, "RPBE": 5.51}, "top_layer's_d_band_centre_from_the_Fermi_level_eV": {"r²SCAN+rVV10": {"Pt": -2.22}}}, "free_atom": {"moment_muB": {"r²SCAN+rVV10": 3.0, "PBEsol": 3.0, "RPBE": 3.0}}, "run_times": ["r²SCAN+rVV10 relaxation of a bulk metal in the DFT code (1 atoms): 10 s on 8 vCPUs (AMD EPYC).", "r²SCAN+rVV10 relaxation of a clean slab (80 atoms): 942 s on 16 vCPUs (AMD EPYC).", "search for sites and paths on the learned potential PET-OMat-S v1.0.0 (81 atoms): 77 s on 8 vCPUs (Intel Xeon).", "r²SCAN+rVV10 single points that steer the search in the DFT code, 4 runs (81 atoms): 19 to 42 s each on one H100.", "search for sites and paths on the learned potential PET-OMat-S v1.0.0, corrected to the DFT points so far, 8 runs (81 atoms): 97 to 430 s each on 8 vCPUs (AMD EPYC, Intel Xeon).", "r²SCAN+rVV10 points that settle a minimum, and its search for lower states, in the DFT code, 2 runs (81 atoms): 49 to 136 s each on one H100.", "r²SCAN+rVV10 points that settle a saddle, and its search for lower states, in the DFT code, 5 runs (81 atoms): 162 to 273 s each on one H100.", "r²SCAN+rVV10 single point of a clean slab, with the search for lower states, in the DFT code (80 atoms): 872 s on 16 vCPUs (AMD EPYC).", "r²SCAN+rVV10 states of a free atom in the DFT code (1 atoms): 275 s on 8 vCPUs (AMD EPYC).", "r²SCAN+rVV10 single points for the adatom's vibrations in the DFT code, 2 runs (81 atoms): 62 to 163 s each on one H100.", "PBEsol relaxation of a bulk metal in the DFT code (1 atoms): 7 s on 8 vCPUs (AMD EPYC).", "PBEsol relaxation of a clean slab, 2 runs (80 atoms): 21 to 359 s each on 16 vCPUs (AMD EPYC).", "PBEsol single point of a clean slab, with the search for lower states, in the DFT code (80 atoms): 288 s on 16 vCPUs (AMD EPYC).", "PBEsol states of a free atom in the DFT code (1 atoms): 26 s on 8 vCPUs (AMD EPYC).", "PBEsol points that settle a minimum, and its search for lower states, in the DFT code (81 atoms): 28 s on one H100.", "PBEsol points that settle a saddle, and its search for lower states, in the DFT code, 2 runs (81 atoms): 50 to 112 s each on one H100.", "RPBE relaxation of a bulk metal in the DFT code (1 atoms): 8 s on 8 vCPUs (AMD EPYC).", "RPBE relaxation of a clean slab, 2 runs (80 atoms): 20 to 306 s each on 16 vCPUs (AMD EPYC).", "RPBE single point of a clean slab, with the search for lower states, in the DFT code (80 atoms): 298 s on 16 vCPUs (AMD EPYC).", "RPBE states of a free atom in the DFT code (1 atoms): 30 s on 8 vCPUs (AMD EPYC).", "RPBE points that settle a minimum, and its search for lower states, in the DFT code, 2 runs (81 atoms): 31 to 43 s each on one H100.", "RPBE points that settle a saddle, and its search for lower states, in the DFT code, 3 runs (81 atoms): 47 to 114 s each on one H100.", "RPBE single points that steer the search in the DFT code, 2 runs (81 atoms): 14 to 16 s each on one H100."]}